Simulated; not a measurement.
{"formula": "Ba3InO", "space_group": "Pm-3m", "property": "surface energy and work function", "of": {"face": "(1 1 0)", "termination": "half a plane of Ba, with BaInO at 1.94 Å beneath it as cut"}, "method": {"name": "r²SCAN+rVV10 on a slab", "program": "dft", "known_error": "In our r²SCAN tests on four faces of Fe and Ni, work functions were 0.25 to 1.0 eV too low, and Fe's mean surface energy matched measurement; other magnets' are untested."}, "notes": ["The slab was started in the crystal's magnetic order, and no other was tried at the face.", "The surface stress is rough: in our test on one face of a metal, it went from 0.8 to 1.9 N/m with the mesh and the thickness.", "The cut leaves half of one plane on each side, and a face that ends in a whole plane can have very different values.", "The cut breaks 14.2 Ba–In (3.87 Å) and 4.7 Ba–O (2.74 Å) bonds per nm², for the two new faces together.", "The slab is bare and stoichiometric. A learned potential (PET-OMat) chose its cut and starting positions, from which r²SCAN+rVV10 relaxed it. A reconstruction may have been missed, and no other thickness was tried."], "caution": "The crystal's structure or ground state is in some doubt; see the notes after the results.", "structure": {"cell": {"a": 5.475}, "sites": [["Ba", "3c", 0, 0.5, 0.5], ["In", "1a", 0, 0, 0], ["O", "1b", 0.5, 0.5, 0.5]], "relaxed_in": "r²SCAN+rVV10", "starting_structure": "a calculated one, made by putting other elements into a structure from the Materials Project or the Crystallography Open Database and relaxing it with the learned potential PET-OMat", "slab": {"atoms": 15, "thickness_A": 11.6, "surface_cell": {"a": 5.47, "b": 7.74, "gamma": 90.0}}}, "values": {"surface_energy_J_per_m2": 0.58, "work_function_eV": 2.17, "tensile_surface_stress_averaged_over_directions_N_per_m": 0.7, "outer_atoms_move_out_from_slab_middle_A": {"Ba": -0.35}}, "ground_state": {"method": "r²SCAN+rVV10", "program": "dft", "energy_above_hull_meV_per_atom": 0, "magnetic_order": "ferromagnetic"}, "notes_on_the_results": {"notes": ["The remaining notes are on the crystal's structure and ground state.", "DFT often gives a metal weak moments that the real one lacks, so this one's may not be real."]}, "run_times": {"this_property": ["The learned potential PET-OMat, first guess at the structure, which DFT may not use (5 atoms): 8 s on 4 vCPUs (Intel Xeon).", "The learned potential PET-OMat, screening and relaxations of candidate slabs, 4 runs (at most 96 atoms): from 47 s (1 face) to 2.1 min (7 faces) on 16 vCPUs (AMD EPYC), summing to 4.7 min.", "r²SCAN+rVV10 relaxation in a fixed cell, 5 runs (spin-polarised, cell with vacuum): from 46 s (15 atoms, 35 k-points, 5 steps) to 9.9 min (40 atoms, 15 k-points, 9 steps) on 16 vCPUs, summing to 14 min.", "r²SCAN+rVV10 single point, 7 runs (spin-polarised): from 44 s (10 atoms, 100 k-points, cell with vacuum) to 3.3 min (40 atoms, 35 k-points, cell with vacuum) on 16 vCPUs, summing to 12 min.", "r²SCAN+rVV10 single point, 3 runs (5 atoms, spin-polarised): from 57 s (1,029 k-points) to 2.2 min (1,190 k-points) on 4 vCPUs (Intel Xeon), summing to 4.2 min.", "Together these used 8.5 vCPU-hours.", "These runs were for 5 cuts of its faces together."]}}